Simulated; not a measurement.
{"formula": "Ga4AlSb5", "space_group": "R3m", "property": "point defect", "of": {"defect": "Al vacancy"}, "method": {"name": "r²SCAN+rVV10 supercell at one k-point, searched from several starting structures in PBEsol, corrected for its size, and set against HSE06's band edges", "program": "VASP 6.6.1, with our DFT code for the band edges and the permittivity, and pydefect 0.10.1 for the correction", "known_error": "This sort of defect wasn't checked systematically, but donors' levels deeper than 0.1 eV were 0.4 eV from measured ones on average, and anion vacancies' 0.6 eV; formation energies were 0.5 eV off for Schottky and Frenkel pairs, nearly all in halides, and a like calculation of neutral oxygen vacancies was 0.8 eV off."}, "notes": ["Charges from +1 to −3 were calculated, in a supercell of 70 atoms whose images lie 11.4 Å apart. There, at one mean-value k-point, away from Γ, VASP relaxed 23 defect structures with PBEsol, and then, with r²SCAN+rVV10, the best at each charge that the defect held. A relaxation stops, often at its first step in the second functional, once it is predicted to gain under 4 meV more in the first or 8 meV in the second, and that gain is counted. One that runs out of steps may have up to 50 meV left. The size correction (after Kumagai and Oba) uses a static permittivity of 15.0 to 15.2 by axis.", "At a charge of −1 or above, the vacancy's holes can bond the anions around it in many ways. So further starting structures brought those anions together, or moved one towards the empty site. The most promising new structures, if any, were also relaxed in r²SCAN+rVV10, and count where it finds them clearly lower. A still lower one isn't ruled out.", "The remaining notes are on the crystal's structure and ground state.", "Without spin–orbit coupling, a narrow gap in r²SCAN+rVV10 of a compound of Sb, Te, Hg or Tl can be too wide as well as too narrow.", "With spin–orbit coupling a gap in r²SCAN+rVV10 is usually too narrow, so it needn't be nearer the real one than the gap without."], "caution": "Some of these results are doubtful; see the notes after them.", "structure": {"cell": {"a": 4.325, "c": 52.961}, "sites": [["Ga", "3a", 0, 0, 0], ["Ga", "3a", 0, 0, 0.2004], ["Ga", "3a", 0, 0, 0.3998], ["Ga", "3a", 0, 0, 0.6002], ["Al", "3a", 0, 0, 0.8], ["Sb", "3a", 0, 0, 0.0499], ["Sb", "3a", 0, 0, 0.2503], ["Sb", "3a", 0, 0, 0.4498], ["Sb", "3a", 0, 0, 0.6501], ["Sb", "3a", 0, 0, 0.8504]], "relaxed_in": "r²SCAN+rVV10", "starting_structure": "a guess, made by putting other elements into another crystal's structure, and relaxing or resizing it with learned potentials"}, "values": {"host_band_gap_eV": 0.96, "stable_charges": [1, 0, -1, -2, -3], "transition_levels": [{"charges": "+1/0", "above_valence_band_eV": 0.02, "below_conduction_band_eV": 0.95}, {"charges": "0/-1", "above_valence_band_eV": 0.02, "below_conduction_band_eV": 0.94, "kind": "shallow acceptor"}, {"charges": "-1/-2", "above_valence_band_eV": 0.2, "below_conduction_band_eV": 0.76}, {"charges": "-2/-3", "above_valence_band_eV": 0.56, "below_conduction_band_eV": 0.41}], "formation_energy_with_fermi_level_at_valence_band_top_eV": {"+1": 2.54, "0": 2.55, "-1": 2.57, "-2": 2.78, "-3": 3.33}, "formation_energy_with_fermi_level_in_mid_gap_eV": 1.81, "growth_for_these_energies": {"favours_the_defect": "most", "chemical_potentials_from_elements_at_0_K_eV": {"Al": -0.47}, "in_equilibrium_with": ["elemental Sb", "solid AlSb from the Materials Project"]}, "opposite_growth": {"chemical_potentials_from_elements_at_0_K_eV": {"Al": -0.06}, "in_equilibrium_with": ["elemental Ga", "solid AlSb from the Materials Project", "solid GaSb from the Materials Project"], "adds_to_formation_energy_eV": 0.41}, "unpaired_electrons": {"+1": 0, "-1": 0, "-2": 1, "-3": 0}}, "ground_state": {"method": "r²SCAN+rVV10", "program": "our DFT code", "energy_above_hull_meV_per_atom": 1, "magnetic_order": "none"}, "notes_on_the_results": {"notes": ["Aligned by the mean electrostatic potential, HSE06's valence-band top lies 0.15 eV below r²SCAN+rVV10's, and its conduction-band bottom 0.21 eV above r²SCAN+rVV10's, whose gap is 0.60 eV with the supercell's settings. These values leave out spin–orbit coupling, which narrows the ground state's gap by 0.21 eV. Unless it is said below, a deep level stays put while those edges move, so its depth changes by that edge's shift.", "The level (0/−1) is shallow: no deeper state of its hole was found by a search that began in PBEsol, and a hydrogen-like model with a calculated band mass of 0.31 free-electron masses binds it by roughly 0.019 eV. At a charge of −1 and −2 the hole has a wide orbital made of the band's own states, so that hole's energy is counted from the valence-band top, and moves with it from r²SCAN to HSE06.", "At a charge of −3, its 4 nearest Sb (at first 2.66 Å away) move about 0.35 Å inwards. At a charge of −2, with one unpaired electron and 43% of the atoms' spin on two Sb, its 4 nearest Sb (at first 2.66 Å away) move about 0.35 Å inwards. At a charge of −1, its 4 nearest Sb (at first 2.66 Å away) move about 0.3 Å inwards. At a charge of +1, one Sb atom nearby moves 2.3 Å, into the empty site, and then has 3 Sb at 2.84 to 2.89 Å.", "The following capture's numbers are only for information, and aren't settled, since a carrier has a wide orbital, which so small a cell confines. At a charge of −3 the defect can capture a hole from the valence-band top, which frees 0.55 eV. The atoms then move, by 2.1 amu^½ Å in mass-weighted distance, and give 0.08 eV to phonons, so the emission peaks at 0.48 eV. They relax too little within the cell for the phonons' energy to be told from noise, but by a classical estimate the band is 0.15 eV wide at half its height at 300 K. As it came, that energy is 25 meV, for a Huang–Rhys factor of 3.0, which is only for information. The two states' parabolas cross 0.76 eV up, which is the classical barrier to capture without light. Any error in HSE06's gap passes into these energies.", "The level (+1/0) lies so near the valence-band top that the charge +1 may not be stable. At a charge of +1 it has in effect become Sb on Al's site beside a vacancy of Sb. No barrier to that change was calculated, so a plain vacancy may persist, with other levels. Only the nearest neighbours are listed, so longer bonds may be left out."]}, "run_times": {"this_property": ["Our DFT code, r²SCAN single point, 2 runs (10 atoms): 9 s (49 k-points) and 15 s (169 k-points) on 4 vCPUs (AMD EPYC).", "Our DFT code, r²SCAN single point with band energies, 3 runs (10 atoms, 100 k-points): from 14 s (bands at 7 k-points) to 27 s (bands at 55 k-points) on 4 vCPUs (AMD EPYC), summing to 57 s.", "Our DFT code, HSE06 single point with band energies (10 atoms, 64 k-points, bands at 2 k-points): 2.0 min on 16 vCPUs (AMD EPYC).", "Our DFT code, r²SCAN DFPT Γ-point phonons, permittivity and Born charges with their ground state (10 atoms, 169 k-points, further k-points of its own for the field's response): 4.4 min on 16 vCPUs (AMD EPYC).", "pydefect, finite-size charge corrections, 31 runs: 2 to 3 s each on 4 vCPUs (AMD EPYC), summing to 74 s.", "Its runs, timed or not, include those on the perfect crystal, and any on an element, but not those behind its hull of competing phases."]}}